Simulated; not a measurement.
{"formula": "Tl2TbScTe4", "space_group": "P2/m", "property": "refractive index and optical absorption", "method": {"name": "r²SCAN+rVV10 by independent particles, moved to HSE06's gap, without excitons, local fields, phonons or spin–orbit coupling", "program": "our DFT code", "known_error": "We have no test with 4f electrons held in the core, and in our tests on 54 other crystals with direct gaps over 1.2 eV, it missed the refractive index measured below the gap by 3% on average."}, "notes": ["Coordinates of k are in the reciprocal axes of the conventional cell.", "The remaining notes are on the crystal's structure and ground state.", "Tb is calculated as trivalent, with its 4f electrons held in the core, so their moment and levels are left out. Its PAW file is pslibrary's, regenerated with an added f projector that was set by agreement with VASP.", "Without spin–orbit coupling, a narrow gap in r²SCAN+rVV10 of a compound of Sb, Te, Hg or Tl can be too wide as well as too narrow."], "caution": "Some of these results are doubtful; see the notes after them.", "values": {"refractive_index_at_long_wavelengths": 3.12, "electronic_permittivity": 9.75, "refractive_index_at_589_nm": 3.85, "refractive_index_at_589_nm_by_polarisation": {"along b": 3.81, "nearly perpendicular to the bc plane": 3.83, "at 7° from c": 3.91}, "birefringence_at_long_wavelengths": 0.093, "birefringence_at_589_nm": 0.108, "abbe_number": null, "onset_of_direct_absorption_at_1_per_μm_eV": 1.84, "onset_above_band_gap_eV": 1.21, "onset_of_direct_absorption_at_10_per_μm_eV": 2.3, "direct_absorption_at_589_nm_per_μm": 2.6, "efficiency_of_an_ideal_solar_cell_0.5_μm_thick_by_direct_absorption_percent": 6.5}, "structure": {"cell": {"a": 7.495, "b": 4.322, "c": 8.441, "beta": 107.15}, "sites": [["Tl", "1a", 0, 0, 0], ["Tl", "1e", 0.5, 0.5, 0], ["Tb", "1f", 0, 0.5, 0.5], ["Sc", "1g", 0.5, 0, 0.5], ["Te", "2m", 0.2484, 0, 0.7134], ["Te", "2n", 0.2748, 0.5, 0.2925]], "relaxed_in": "r²SCAN+rVV10", "starting_structure": "a calculated one from the Alexandria database"}, "ground_state": {"method": "r²SCAN+rVV10", "program": "our DFT code", "energy_above_hull_meV_per_atom": 8, "magnetic_order_without_4f_moments": "none"}, "notes_on_the_results": {"notes": ["Every transition is moved up by 0.33 eV, which makes the least direct gap 0.72 eV, as in HSE06. The band gap in HSE06 is 0.62 eV, and without phonons nothing is absorbed between the two.", "The transition across r²SCAN+rVV10's least direct gap, at the zone-boundary point k = (0, 0, 0.5), is forbidden or nearly so: its Kane energy 2|p|²/m is under 0.01 eV. The first transition at that point whose mean Kane energy is 1 eV or more lies 1.53 eV higher.", "Direct absorption that is under 1 per μm, but can still matter in a thick piece, begins at the least direct gap of 0.72 eV.", "Some polarisation reaches 1 per μm at 1.70 eV, and at 2.05 eV all of them do, a spread of 0.34 eV. The first polarisation lies nearly perpendicular to the ab plane and the last nearly perpendicular to the bc plane, 86° apart.", "Up to 8 eV, the mean ε₂, smoothed by 0.1 eV, has a peak of 18 at 4.3 eV.", "Light of 589 nm lies above the direct gap, so the index there is the real part of a complex one, which we haven't tested and which can change fast with the wavelength. The mean index rises by 0.4566 from 656 to 486 nm, for an Abbe number of 6.3, which doesn't count, since the crystal absorbs at or near those wavelengths.", "Sunlight (AM1.5G) offers 61.5 mA/cm² above the band gap of 0.62 eV, of which a film 500 nm thick on a mirror, with no reflection at its front, absorbs 21.7 by direct transitions. With only the radiative loss of a perfect absorber with that gap, a film's efficiency would be 6.5%.", "With Tl, spin–orbit coupling could lower the edge by anything from almost nothing to about 1.2 eV, and no value from this spectrum is corrected for that. If p, d or f levels of Tl and Te form a band edge, spin–orbit coupling mixes them, which can brighten a weak or forbidden transition, though not one that parity forbids, and can shrink the spread between polarisations. The 4f electrons of Tb are held in the core, so every transition from or to them is missing, and the real crystal can absorb light below these onsets.", "Spin–orbit coupling, which is left out, may take much of so narrow a gap or invert it, which would make this spectrum's edge false.", "The onsets share the error of HSE06's gap. We have no test on a narrow gap among heavy atoms with 4f electrons in the core, and in our tests on 56 compounds of Tl, Pb or Bi, HSE06 without spin–orbit coupling missed the measured gap by 0.5 eV on average, and was usually too wide.", "The remaining notes are on the crystal's structure and ground state.", "A further run in VASP shows that spin–orbit coupling may open, close or invert a gap in the ground state."]}, "run_times": {"this_property": ["Our DFT code, HSE06 single point with band energies (8 atoms, 72 k-points, bands at 5 k-points): 4.2 min on 16 vCPUs (Intel Xeon).", "Our DFT code, r²SCAN+rVV10 single point with independent-particle optics (8 atoms, 140 k-points, 70-point k-mesh for the optics, 112 bands, k·p interpolation between the k-points): 3.2 min on 4 vCPUs (Intel Xeon).", "Our DFT code, r²SCAN+rVV10 single point with independent-particle optics (8 atoms, 140 k-points, 1 k-point for the optics, 22 empty bands): 60 s on 4 vCPUs (Intel Xeon).", "Together these used 83 vCPU-minutes."]}}